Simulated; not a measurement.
{"formula": "Nb3Fe8Ni", "space_group": "R3m", "property": "orbital make-up of the electronic states", "method": {"name": "r²SCAN, with Löwdin's projections of the states", "program": "our DFT code", "known_error": "In our tests on 61 crystals, our DFT code and VASP agreed within 0.05 eV on a centre and 1 point on a share nine times in ten, but another choice of orbitals often changes a share by 10 to 60% of itself, and typically moves a centre by 0.1 eV, or by 0.3 for an early metal's d and 0.7 for a metal's p."}, "notes": ["Our DFT code projects the states on free atoms' orbitals, made orthogonal by Löwdin's method, and our own script averages over energy, so counts and shares are approximate.", "A shell's centre is the mean energy of the middle 80% of its filled states, over all its element's atoms, and its marks are the means around their 10% and 90% points. Its count includes its share of the bonds, so a formally empty shell has one too.", "Energies are from the Fermi level, and states are counted down to −12 eV, or −17 for Nb 4d. A shell may have gaps between its marks, so its centre is a mean and needn't be a level. Weight in a distant band can pull a mark far out, and the centre too.", "Densities of states are of both spins, and are converged to about 5%, except beside narrow peaks and in dips. Those at the Fermi level are averaged over about 0.1 eV, so beside a steep edge they take in its tail.", "The rest of the states lies in shells that aren't named, such as most elements' outer s, or in no orbital, as between the atoms. Most metals' empty p shells aren't projected on, so their neighbours' counts and shares take in part of that weight.", "The remaining notes are on the crystal's structure and ground state.", "r²SCAN puts the magnetic metals Cr, Fe and Co too low in energy beside many of their compounds, so one that has been made can seem unstable, most of all where that element is among its competing phases.", "r²SCAN can give a metal moments that are too large, or that the real one lacks, and can choose the wrong order."], "values": {"filled_shells": {"Nb 4d": {"electrons_per_atom": 4.3, "centre_eV": -2.6, "lower_mark_eV": -4.8, "upper_mark_eV": -0.5}, "Fe 3d": {"electrons_per_atom": 6.8, "centre_eV": -2.61, "lower_mark_eV": -4.5, "upper_mark_eV": -0.9}, "Ni 3d": {"electrons_per_atom": 8.8, "centre_eV": -1.91, "lower_mark_eV": -3.4, "upper_mark_eV": -0.6}}, "states_at_the_fermi_level_per_eV_per_atom": 0.96, "mean_states_per_eV_per_atom_in_ranges_from_the_fermi_level": {"−1.5 to 0 eV": 1.09, "−0.3 to 0 eV": 0.88, "0 to 0.3 eV": 0.97, "0 to 1.5 eV": 0.88}, "shares_at_the_fermi_level_percent": {"Fe 3d": 45, "Nb 4d": 36, "Ni 3d": 10, "the rest": 8}, "states_at_the_fermi_level_per_eV_per_atom_of_its_element": {"Nb 4d": 1.37, "Fe 3d": 0.65, "Ni 3d": 1.21}}, "structure": {"cell": {"a": 4.799, "c": 23.591}, "sites": [["Nb", "3a", 0, 0, 0], ["Nb", "3a", 0, 0, 0.1273], ["Nb", "3a", 0, 0, 0.509], ["Fe", "3a", 0, 0, 0.3156], ["Fe", "3a", 0, 0, 0.815], ["Fe", "9b", 0.1661, 0.8339, 0.3979], ["Fe", "9b", 0.1671, 0.8329, 0.8998], ["Ni", "3a", 0, 0, 0.6285]], "relaxed_in": "r²SCAN", "starting_structure": "a calculated one from the Alexandria database"}, "ground_state": {"method": "r²SCAN", "program": "our DFT code", "energy_above_hull_meV_per_atom": 75, "magnetic_order": "ferrimagnetic"}, "notes_on_the_results": {"notes": ["Within 1.5 eV of the Fermi level the density of states, per eV and atom and averaged over about 0.1 eV, is highest (2.30) at the lower end of that range. Within 1.5 eV of the Fermi level it is lowest (0.55) at −0.80 eV."]}, "run_times": {"this_property": ["Our DFT code, r²SCAN single point with density of states (12 atoms, 9×9×9 k-mesh, 16×16×16 k-mesh for the density of states, spin-polarised): 3.1 min on 16 vCPUs (AMD EPYC)."]}}